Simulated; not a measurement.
{"formula": "Be2GeSiP4", "space_group": "I-4", "property": "point defect", "of": {"defect": "C on P's site"}, "method": {"name": "r²SCAN supercell at one k-point, searched from several starting structures in PBEsol, corrected for its size, and set against HSE06's band edges", "program": "VASP 6.6.1, with our DFT code for the band edges and the permittivity, and pydefect 0.10.1 for the correction", "known_error": "Twenty-four acceptors' levels were 0.26 eV from measured ones on average, and mostly too deep; formation energies were 0.5 eV off for Schottky and Frenkel pairs, nearly all in halides, and a like calculation of neutral oxygen vacancies was 0.8 eV off."}, "notes": ["Charges from +1 to −1 were calculated, in a supercell of 48 atoms whose images lie 9.6 Å apart. There, at one mean-value k-point, away from Γ, VASP relaxed nine defect structures with PBEsol, and then, with r²SCAN, the best at each charge that the defect held. A relaxation stops, often at its first step in the second functional, once it is predicted to gain under 4 meV more in the first or 8 meV in the second, and that gain is counted. One that runs out of steps may have up to 50 meV left. The size correction (after Kumagai and Oba) uses a static permittivity of 10.2 to 10.6 by axis.", "Only the nearest neighbours are listed, so longer bonds may be left out."], "caution": "Some of these results are doubtful; see the notes after them.", "values": {"host_band_gap_eV": 1.58, "stable_charges": [0, -1], "transition_levels": [{"charges": "0/-1", "above_valence_band_eV": 0.06, "below_conduction_band_eV": 1.52, "kind": "shallow acceptor"}], "formation_energy_with_fermi_level_at_valence_band_top_eV": {"0": 2.59, "-1": 2.65}, "formation_energy_with_fermi_level_in_mid_gap_eV": 1.87, "growth_for_these_energies": {"favours_the_defect": "most", "chemical_potentials_from_elements_at_0_K_eV": {"C": 0.0, "P": -0.39}, "in_equilibrium_with": ["elemental C", "solid BeSiP₂ from the Materials Project", "solid Be₂C from the Materials Project", "solid SiC from the Materials Project"]}}, "structure": {"cell": {"a": 5.152, "c": 10.293}, "sites": [["Be", "2a", 0, 0, 0], ["Be", "2c", 0, 0.5, 0.25], ["Ge", "2b", 0, 0, 0.5], ["Si", "2d", 0, 0.5, 0.75], ["P", "8g", 0.2306, 0.2437, 0.1274]], "relaxed_in": "r²SCAN", "starting_structure": "a calculated one from the Open Quantum Materials Database"}, "ground_state": {"method": "r²SCAN", "program": "our DFT code", "energy_above_hull_meV_per_atom": 0, "magnetic_order": "none"}, "notes_on_the_results": {"notes": ["Aligned by the mean electrostatic potential, HSE06's valence-band top lies 0.31 eV below r²SCAN's, and its conduction-band bottom 0.16 eV above r²SCAN's, whose gap is 1.11 eV with the supercell's settings. Unless it is said below, a deep level stays put while those edges move, so its depth changes by that edge's shift.", "The level (0/−1) is shallow: no deeper state of its hole was found by a search that began in PBEsol, and a hydrogen-like model with a calculated band mass of 0.48 free-electron masses binds it by roughly 0.062 eV.", "At a charge of −1, it has 2 Be at 1.86 Å, 1 Si at 1.87 Å and 1 Ge at 1.99 Å, where P had 2 Be at 2.17 Å, 1 Si at 2.26 Å and 1 Ge at 2.32 Å.", "With the Fermi level at the valence-band top, the formation energy is 4.55 eV at a charge of +1. By these runs that charge is never stable, and in a larger cell the defect may not keep it.", "The remaining notes are on the crystal's structure and ground state.", "At its size, the gap in r²SCAN is typically 20 to 40% too narrow, by our tests, and can be under half the real one."]}, "run_times": {"this_property": ["Our DFT code, r²SCAN single point (8 atoms, 75 k-points): 7 s on 4 vCPUs (AMD EPYC).", "Our DFT code, HSE06 single point with band energies (8 atoms, 128 k-points, bands at 2 k-points): 36 s on 16 vCPUs (AMD EPYC).", "Our DFT code, r²SCAN single point with band energies (8 atoms, 128 k-points, bands at 4 k-points): 7 s on 4 vCPUs (AMD EPYC).", "Our DFT code, r²SCAN DFPT Γ-point phonons, permittivity and Born charges with their ground state (8 atoms, 128 k-points, 432-point k-mesh for the density and further k-points of its own for the field's response): 24 s on 16 vCPUs (AMD EPYC).", "pydefect, finite-size charge corrections, 8 runs: 2 to 3 s each on 4 vCPUs (AMD EPYC), summing to 18 s.", "Its runs, timed or not, include those on the perfect crystal, and any on an element, but not those behind its hull of competing phases."]}}